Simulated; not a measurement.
{"formula": "TiPd3Zn", "space_group": "C2/m", "property": "orbital make-up of the electronic states", "method": {"name": "r²SCAN, with Löwdin's projections of the states", "program": "our DFT code", "known_error": "In our tests on 61 crystals, our DFT code and VASP agreed within 0.05 eV on a centre and 1 point on a share nine times in ten, but another choice of orbitals often changes a share by 10 to 60% of itself, and typically moves a centre by 0.1 eV, or by 0.3 for an early metal's d and 0.7 for a metal's p."}, "notes": ["Our DFT code projects the states on free atoms' orbitals, made orthogonal by Löwdin's method, and our own script averages over energy, so counts and shares are approximate.", "A shell's centre is the mean energy of the middle 80% of its filled states, over all its element's atoms, and its marks are the means around their 10% and 90% points. Its count includes its share of the bonds, so a formally empty shell has one too.", "In our tests against measurement (in arXiv:1505.05245 and arXiv:2007.11150), r²SCAN put the d states of Zn and Cd 1.6 to 3.2 eV too high.", "Energies are from the Fermi level, and states are counted down to −12 eV, or −17 for Ti 3d and Zn 3d. A shell may have gaps between its marks, so its centre is a mean and needn't be a level. Weight in a distant band can pull a mark far out, and the centre too.", "Densities of states are of both spins, and are converged to about 5%, except beside narrow peaks and in dips. Those at the Fermi level are averaged over about 0.1 eV, so beside a steep edge they take in its tail.", "The rest of the states lies in shells that aren't named, such as most elements' outer s, or in no orbital, as between the atoms. Most metals' empty p shells aren't projected on, so their neighbours' counts and shares take in part of that weight.", "The remaining notes are on the crystal's structure and ground state.", "r²SCAN can give a metal moments that are too large, or that the real one lacks, and can choose the wrong order."], "caution": "The crystal's structure or ground state is in some doubt; see the notes after the results.", "values": {"filled_shells": {"Ti 3d": {"electrons_per_atom": 2.8, "centre_eV": -2.37, "lower_mark_eV": -5.0, "upper_mark_eV": -0.3}, "Pd 4d": {"electrons_per_atom": 9.3, "centre_eV": -3.44, "lower_mark_eV": -5.1, "upper_mark_eV": -1.7}, "Zn 3d": {"electrons_per_atom": 10.0, "centre_eV": -7.47, "lower_mark_eV": -7.7, "upper_mark_eV": -6.7}}, "states_at_the_fermi_level_per_eV_per_atom": 0.45, "mean_states_per_eV_per_atom_in_ranges_from_the_fermi_level": {"−1.5 to 0 eV": 0.5, "−0.3 to 0 eV": 0.44, "0 to 0.3 eV": 0.64, "0 to 1.5 eV": 0.78}, "shares_at_the_fermi_level_percent": {"Ti 3d": 46, "Pd 4d": 23, "the rest": 30}, "states_at_the_fermi_level_per_eV_per_atom_of_its_element": {"Ti 3d": 1.04, "Pd 4d": 0.17, "Zn 3d": 0.009}}, "structure": {"cell": {"a": 13.86, "b": 3.917, "c": 5.434, "beta": 96.43}, "sites": [["Ti", "4i", 0.1004, 0, 0.0278], ["Pd", "4i", 0.1076, 0, 0.5315], ["Pd", "4i", 0.2965, 0, 0.1543], ["Pd", "4i", 0.4963, 0, 0.752], ["Zn", "4i", 0.2994, 0, 0.6487]], "relaxed_in": "r²SCAN", "starting_structure": "a calculated one from the Alexandria database"}, "ground_state": {"method": "r²SCAN", "program": "our DFT code", "energy_above_hull_meV_per_atom": 73, "magnetic_order": "antiferromagnetic"}, "notes_on_the_results": {"notes": ["Within 1.5 eV of the Fermi level the density of states, per eV and atom and averaged over about 0.1 eV, is highest (1.12) at +0.90 eV. Within 1.5 eV of the Fermi level it is lowest (0.40) at −0.80 eV.", "The remaining notes are on the crystal's structure and ground state.", "In its magnetic order, a distortion shifts atoms by up to 0.08 Å, which is averaged out in the structure that is given."]}, "run_times": {"this_property": ["Our DFT code, r²SCAN single point with density of states (40 atoms, 84 k-points, 576-point k-mesh for the density of states, spin-polarised): 13 min on 16 vCPUs (Intel Xeon)."]}}